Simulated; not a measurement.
{"series": "Ions by the loss of Cl from GaClX, in the gas", "what_changes": "the ligand X", "about": "These values are gathered from the members' own records, and the series may have further members that aren't given here. A pair of members is compared in the methods that have both. The methods disagree on it if two put it in opposite orders, each by more than any stated margin, and it's otherwise too close to tell if one is within that margin. Signs are counted likewise. A percentage is null where the mean size is within the margin. Agreement between methods doesn't show that they're right.", "quantities": [{"quantity": "the threshold at 0 K of dissociative attachment, with the electron on what is lost, in eV", "methods_and_checks": ["A threshold is the least energy that an electron has to bring for the parts at rest, with no barrier or resonance calculated, and a negative one means that the step gives out energy. Single points in PySCF, in a triple-zeta basis with diffuse functions (quadruple zeta for CCSD(T)), on ωB97X-D3(BJ) structures, with a shared spin–orbit shift and, unless the value is vertical, zero-point energy. A member may never have been made. Each ion has the lowest form that any start reached. Other isomers weren't searched for, and may lie lower. Thresholds of attachment aren't checked against measurements."], "members": [{"member": "e⁻ + GaHCl → GaH + Cl⁻ (X = H)", "ωB97M-V": -0.71, "PBE0-D3(BJ)": -0.51, "r²SCAN-D4": -0.39, "B2GP-PLYP-D3(BJ)": -0.58, "CCSD(T)": -0.68}, {"member": "e⁻ + GaMeCl → GaMe + Cl⁻ (X = Me)", "ωB97M-V": -0.7, "PBE0-D3(BJ)": -0.5, "r²SCAN-D4": -0.4, "B2GP-PLYP-D3(BJ)": -0.58, "CCSD(T)": -0.67}, {"member": "e⁻ + GaEtCl → GaEt + Cl⁻ (X = Et)", "ωB97M-V": -0.6, "PBE0-D3(BJ)": -0.4, "r²SCAN-D4": -0.29, "B2GP-PLYP-D3(BJ)": -0.49, "CCSD(T)": -0.57}, {"member": "e⁻ + GaFCl → GaF + Cl⁻ (X = F)", "ωB97M-V": -1.79, "PBE0-D3(BJ)": -1.57, "r²SCAN-D4": -1.49, "B2GP-PLYP-D3(BJ)": -1.66, "CCSD(T)": -1.73}, {"member": "e⁻ + GaCl2 → GaCl + Cl⁻ (X = Cl)", "ωB97M-V": -1.62, "PBE0-D3(BJ)": -1.41, "r²SCAN-D4": -1.33, "B2GP-PLYP-D3(BJ)": -1.5, "CCSD(T)": -1.57}, {"member": "e⁻ + GaClBr → GaBr + Cl⁻ (X = Br)", "ωB97M-V": -1.55, "PBE0-D3(BJ)": -1.35, "r²SCAN-D4": -1.27, "B2GP-PLYP-D3(BJ)": -1.44, "CCSD(T)": -1.51}, {"member": "e⁻ + GaClI → GaI + Cl⁻ (X = I)", "ωB97M-V": -1.42, "PBE0-D3(BJ)": -1.24, "r²SCAN-D4": -1.16, "B2GP-PLYP-D3(BJ)": -1.33, "CCSD(T)": -1.39}, {"member": "e⁻ + GaCl(NH2) → Ga(NH2) + Cl⁻ (X = NH2, amido)", "ωB97M-V": -1.2, "PBE0-D3(BJ)": -1.0, "r²SCAN-D4": -0.93, "B2GP-PLYP-D3(BJ)": -1.08, "CCSD(T)": -1.15}, {"member": "e⁻ + GaCl(NMe2) → Ga(NMe2) + Cl⁻ (X = NMe2, dimethylamido)", "ωB97M-V": -1.16, "PBE0-D3(BJ)": -0.98, "r²SCAN-D4": -0.91, "B2GP-PLYP-D3(BJ)": -1.05, "CCSD(T)": -1.1}, {"member": "e⁻ + GaCl(NEtMe) → Ga(NEtMe) + Cl⁻ (X = NEtMe, ethylmethylamido)", "ωB97M-V": -1.15, "PBE0-D3(BJ)": -0.97, "r²SCAN-D4": -0.9, "B2GP-PLYP-D3(BJ)": -1.05, "CCSD(T)": -1.09}, {"member": "e⁻ + GaCl(NEt2) → Ga(NEt2) + Cl⁻ (X = NEt2, diethylamido)", "ωB97M-V": -1.15, "PBE0-D3(BJ)": -0.97, "r²SCAN-D4": -0.9, "B2GP-PLYP-D3(BJ)": -1.04, "CCSD(T)": -1.08}, {"member": "e⁻ + GaCl(OH) → Ga(OH) + Cl⁻ (X = OH, hydroxo)", "ωB97M-V": -1.51, "PBE0-D3(BJ)": -1.29, "r²SCAN-D4": -1.21, "B2GP-PLYP-D3(BJ)": -1.39, "CCSD(T)": -1.46}, {"member": "e⁻ + GaCl(OMe) → Ga(OMe) + Cl⁻ (X = OMe, methoxo)", "ωB97M-V": -1.51, "PBE0-D3(BJ)": -1.3, "r²SCAN-D4": -1.22, "B2GP-PLYP-D3(BJ)": -1.39, "CCSD(T)": -1.45}, {"member": "e⁻ + GaCl(OEt) → Ga(OEt) + Cl⁻ (X = OEt, ethoxo)", "ωB97M-V": -1.48, "PBE0-D3(BJ)": -1.28, "r²SCAN-D4": -1.19, "B2GP-PLYP-D3(BJ)": -1.37, "CCSD(T)": -1.43}, {"member": "e⁻ + GaCl(OiPr) → Ga(OiPr) + Cl⁻ (X = OiPr, isopropoxo)", "ωB97M-V": -1.48, "PBE0-D3(BJ)": -1.27, "r²SCAN-D4": -1.18, "B2GP-PLYP-D3(BJ)": -1.37, "CCSD(T)": -1.43}], "agreement": {"margin": 0.05, "all methods": {"on_each_member's_sign": {"agree": 15, "disagree": 0}, "on_each_pair's_order": {"agree": 87, "disagree": 0, "too_close_to_tell": 18}}, "PBE0-D3(BJ) against ωB97M-V": {"on_each_member's_sign": {"agree": 15, "disagree": 0}, "on_each_pair's_order": {"agree": 87, "disagree": 0, "too_close_to_tell": 18}, "mean_difference": 0.199, "mean_absolute_difference_as_percent_of_the_mean_size": 15.7, "mean_absolute_difference_in_changes_between_members_as_percent_of_their_mean_size": 3.8}, "r²SCAN-D4 against ωB97M-V": {"on_each_member's_sign": {"agree": 15, "disagree": 0}, "on_each_pair's_order": {"agree": 87, "disagree": 0, "too_close_to_tell": 18}, "mean_difference": 0.284, "mean_absolute_difference_as_percent_of_the_mean_size": 22.4, "mean_absolute_difference_in_changes_between_members_as_percent_of_their_mean_size": 6.5}, "B2GP-PLYP-D3(BJ) against ωB97M-V": {"on_each_member's_sign": {"agree": 15, "disagree": 0}, "on_each_pair's_order": {"agree": 88, "disagree": 0, "too_close_to_tell": 17}, "mean_difference": 0.114, "mean_absolute_difference_as_percent_of_the_mean_size": 9.0, "mean_absolute_difference_in_changes_between_members_as_percent_of_their_mean_size": 2.8}, "CCSD(T) against ωB97M-V": {"on_each_member's_sign": {"agree": 15, "disagree": 0}, "on_each_pair's_order": {"agree": 88, "disagree": 0, "too_close_to_tell": 17}, "mean_difference": 0.048, "mean_absolute_difference_as_percent_of_the_mean_size": 3.8, "mean_absolute_difference_in_changes_between_members_as_percent_of_their_mean_size": 3.7}}}, {"quantity": "the threshold at 0 K of dissociative ionisation, in eV", "methods_and_checks": ["A threshold is the least energy that an electron has to bring for the parts at rest, with no barrier or resonance calculated, and a negative one means that the step gives out energy. Single points in PySCF, in a triple-zeta basis with diffuse functions (quadruple zeta for CCSD(T)), on ωB97X-D3(BJ) structures, with a shared spin–orbit shift and, unless the value is vertical, zero-point energy. A member may never have been made. Each ion has the lowest form that any start reached. Other isomers weren't searched for, and may lie lower. The check that follows covers only the members that are marked as within it. On 16 measured thresholds of dissociative ionisation (of halomethanes, three hydrides and three carbonyls), ωB97M-V is off by a mean of 0.25 eV (2.1%), which passes the limit of 3% that was set beforehand, as do its trends."], "members": [{"member": "e⁻ + GaHCl → GaH⁺ + Cl + 2 e⁻ (X = H)", "ωB97M-V": 11.32, "PBE0-D3(BJ)": 11.37, "r²SCAN-D4": 11.53, "B2GP-PLYP-D3(BJ)": 11.29, "CCSD(T)": 11.33}, {"member": "e⁻ + GaMeCl → GaMe⁺ + Cl + 2 e⁻ (X = Me)", "ωB97M-V": 10.7, "PBE0-D3(BJ)": 10.74, "r²SCAN-D4": 10.89, "B2GP-PLYP-D3(BJ)": 10.69, "CCSD(T)": 10.74}, {"member": "e⁻ + GaEtCl → GaEt⁺ + Cl + 2 e⁻ (X = Et)", "ωB97M-V": 10.37, "PBE0-D3(BJ)": 10.38, "r²SCAN-D4": 10.53, "B2GP-PLYP-D3(BJ)": 10.36, "CCSD(T)": 10.42}, {"member": "e⁻ + GaFCl → GaF⁺ + Cl + 2 e⁻ (X = F)", "ωB97M-V": 12.42, "PBE0-D3(BJ)": 12.43, "r²SCAN-D4": 12.56, "B2GP-PLYP-D3(BJ)": 12.36, "CCSD(T)": 12.41}, {"member": "e⁻ + GaCl2 → GaCl⁺ + Cl + 2 e⁻ (X = Cl)", "ωB97M-V": 11.89, "PBE0-D3(BJ)": 11.92, "r²SCAN-D4": 12.07, "B2GP-PLYP-D3(BJ)": 11.85, "CCSD(T)": 11.89}, {"member": "e⁻ + GaClBr → GaBr⁺ + Cl + 2 e⁻ (X = Br)", "ωB97M-V": 11.63, "PBE0-D3(BJ)": 11.68, "r²SCAN-D4": 11.84, "B2GP-PLYP-D3(BJ)": 11.6, "CCSD(T)": 11.64}, {"member": "e⁻ + GaClI → GaI⁺ + Cl + 2 e⁻ (X = I)", "ωB97M-V": 11.24, "PBE0-D3(BJ)": 11.3, "r²SCAN-D4": 11.46, "B2GP-PLYP-D3(BJ)": 11.2, "CCSD(T)": 11.23}, {"member": "e⁻ + GaCl(NH2) → Ga(NH2)⁺ + Cl + 2 e⁻ (X = NH2, amido)", "ωB97M-V": 10.88, "PBE0-D3(BJ)": 10.96, "r²SCAN-D4": 11.17, "B2GP-PLYP-D3(BJ)": 10.94, "CCSD(T)": 10.97}, {"member": "e⁻ + GaCl(NMe2) → Ga(NMe2)⁺ + Cl + 2 e⁻ (X = NMe2, dimethylamido)", "ωB97M-V": 9.79, "PBE0-D3(BJ)": 9.83, "r²SCAN-D4": 9.99, "B2GP-PLYP-D3(BJ)": 9.89, "CCSD(T)": 9.95}, {"member": "e⁻ + GaCl(NEtMe) → Ga(NEtMe)⁺ + Cl + 2 e⁻ (X = NEtMe, ethylmethylamido)", "ωB97M-V": 9.72, "PBE0-D3(BJ)": 9.75, "r²SCAN-D4": 9.91, "B2GP-PLYP-D3(BJ)": 9.81, "CCSD(T)": 9.88}, {"member": "e⁻ + GaCl(NEt2) → Ga(NEt2)⁺ + Cl + 2 e⁻ (X = NEt2, diethylamido)", "ωB97M-V": 9.63, "PBE0-D3(BJ)": 9.65, "r²SCAN-D4": 9.81, "B2GP-PLYP-D3(BJ)": 9.73, "CCSD(T)": 9.81}, {"member": "e⁻ + GaCl(OH) → Ga(OH)⁺ + Cl + 2 e⁻ (X = OH, hydroxo)", "ωB97M-V": 11.71, "PBE0-D3(BJ)": 11.72, "r²SCAN-D4": 11.86, "B2GP-PLYP-D3(BJ)": 11.69, "CCSD(T)": 11.73}, {"member": "e⁻ + GaCl(OMe) → Ga(OMe)⁺ + Cl + 2 e⁻ (X = OMe, methoxo)", "ωB97M-V": 10.99, "PBE0-D3(BJ)": 11.07, "r²SCAN-D4": 11.31, "B2GP-PLYP-D3(BJ)": 11.18, "CCSD(T)": 11.2}, {"member": "e⁻ + GaCl(OEt) → Ga(OEt)⁺ + Cl + 2 e⁻ (X = OEt, ethoxo)", "ωB97M-V": 10.89, "PBE0-D3(BJ)": 10.95, "r²SCAN-D4": 11.17, "B2GP-PLYP-D3(BJ)": 11.11, "CCSD(T)": 11.12}, {"member": "e⁻ + GaCl(OiPr) → Ga(OiPr)⁺ + Cl + 2 e⁻ (X = OiPr, isopropoxo)", "ωB97M-V": 10.95, "PBE0-D3(BJ)": 10.9, "r²SCAN-D4": 11.01, "B2GP-PLYP-D3(BJ)": 11.0, "CCSD(T)": 11.06}], "agreement": {"margin": 0.05, "all methods": {"on_each_member's_sign": {"agree": 15, "disagree": 0}, "on_each_pair's_order": {"agree": 99, "disagree": 2, "too_close_to_tell": 4}}, "PBE0-D3(BJ) against ωB97M-V": {"on_each_member's_sign": {"agree": 15, "disagree": 0}, "on_each_pair's_order": {"agree": 100, "disagree": 1, "too_close_to_tell": 4}, "mean_difference": 0.0347, "mean_absolute_difference_as_percent_of_the_mean_size": 0.4, "mean_absolute_difference_in_changes_between_members_as_percent_of_their_mean_size": 3.9}, "r²SCAN-D4 against ωB97M-V": {"on_each_member's_sign": {"agree": 15, "disagree": 0}, "on_each_pair's_order": {"agree": 100, "disagree": 2, "too_close_to_tell": 3}, "mean_difference": 0.199, "mean_absolute_difference_as_percent_of_the_mean_size": 1.8, "mean_absolute_difference_in_changes_between_members_as_percent_of_their_mean_size": 7.6}, "B2GP-PLYP-D3(BJ) against ωB97M-V": {"on_each_member's_sign": {"agree": 15, "disagree": 0}, "on_each_pair's_order": {"agree": 101, "disagree": 1, "too_close_to_tell": 3}, "mean_difference": 0.038, "mean_absolute_difference_as_percent_of_the_mean_size": 0.6, "mean_absolute_difference_in_changes_between_members_as_percent_of_their_mean_size": 10.3}, "CCSD(T) against ωB97M-V": {"on_each_member's_sign": {"agree": 15, "disagree": 0}, "on_each_pair's_order": {"agree": 101, "disagree": 1, "too_close_to_tell": 3}, "mean_difference": 0.0833, "mean_absolute_difference_as_percent_of_the_mean_size": 0.8, "mean_absolute_difference_in_changes_between_members_as_percent_of_their_mean_size": 10.4}}}, {"quantity": "the threshold at 0 K of dissociative attachment, with the electron on what remains, in eV", "methods_and_checks": ["A threshold is the least energy that an electron has to bring for the parts at rest, with no barrier or resonance calculated, and a negative one means that the step gives out energy. Single points in PySCF, in a triple-zeta basis with diffuse functions (quadruple zeta for CCSD(T)), on ωB97X-D3(BJ) structures, with a shared spin–orbit shift and, unless the value is vertical, zero-point energy. A member may never have been made. Each ion has the lowest form that any start reached. Other isomers weren't searched for, and may lie lower. Thresholds of attachment aren't checked against measurements."], "members": [{"member": "e⁻ + GaHCl → GaH⁻ + Cl (X = H)", "ωB97M-V": 2.82, "PBE0-D3(BJ)": 2.81, "r²SCAN-D4": 2.88, "B2GP-PLYP-D3(BJ)": 2.86, "CCSD(T)": 2.73}, {"member": "e⁻ + GaCl2 → GaCl⁻ + Cl (X = Cl)", "ωB97M-V": 1.81, "PBE0-D3(BJ)": 1.84, "r²SCAN-D4": 1.92, "B2GP-PLYP-D3(BJ)": 1.84, "CCSD(T)": 1.77}, {"member": "e⁻ + GaClBr → GaBr⁻ + Cl (X = Br)", "ωB97M-V": 1.75, "PBE0-D3(BJ)": 1.78, "r²SCAN-D4": 1.86, "B2GP-PLYP-D3(BJ)": 1.78, "CCSD(T)": 1.7}, {"member": "e⁻ + GaClI → GaI⁻ + Cl (X = I)", "ωB97M-V": 1.68, "PBE0-D3(BJ)": 1.72, "r²SCAN-D4": 1.8, "B2GP-PLYP-D3(BJ)": 1.72, "CCSD(T)": 1.63}], "agreement": {"margin": 0.05, "all methods": {"on_each_member's_sign": {"agree": 4, "disagree": 0}, "on_each_pair's_order": {"agree": 6, "disagree": 0}}, "PBE0-D3(BJ) against ωB97M-V": {"on_each_member's_sign": {"agree": 4, "disagree": 0}, "on_each_pair's_order": {"agree": 6, "disagree": 0}, "mean_difference": 0.0225, "mean_absolute_difference_as_percent_of_the_mean_size": 1.4, "mean_absolute_difference_in_changes_between_members_as_percent_of_their_mean_size": 4.3}, "r²SCAN-D4 against ωB97M-V": {"on_each_member's_sign": {"agree": 4, "disagree": 0}, "on_each_pair's_order": {"agree": 6, "disagree": 0}, "mean_difference": 0.1, "mean_absolute_difference_as_percent_of_the_mean_size": 5.0, "mean_absolute_difference_in_changes_between_members_as_percent_of_their_mean_size": 5.2}, "B2GP-PLYP-D3(BJ) against ωB97M-V": {"on_each_member's_sign": {"agree": 4, "disagree": 0}, "on_each_pair's_order": {"agree": 6, "disagree": 0}, "mean_difference": 0.035, "mean_absolute_difference_as_percent_of_the_mean_size": 1.7, "mean_absolute_difference_in_changes_between_members_as_percent_of_their_mean_size": 1.1}, "CCSD(T) against ωB97M-V": {"on_each_member's_sign": {"agree": 4, "disagree": 0}, "on_each_pair's_order": {"agree": 6, "disagree": 0}, "mean_difference": -0.0575, "mean_absolute_difference_as_percent_of_the_mean_size": 2.9, "mean_absolute_difference_in_changes_between_members_as_percent_of_their_mean_size": 4.3}}}]}